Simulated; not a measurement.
{"formula": "Ir7Sn4B3", "space_group": "P6_3/m", "property": "optical response and colour of a metal", "method": {"name": "r²SCAN", "program": "dft", "known_error": "In our tests on 21 metals, its reflectance near 633 nm missed the measured one by 4 percentage points in the median, but by 19 to 28 in copper, TiN and AuAl₂, and in an earlier test by 38 in VN."}, "notes": ["The spectrum is that of independent particles, without local fields or spin–orbit coupling. The free electrons' damping isn't calculated, but taken as 0.1 eV. The transitions between bands are smeared by 0.1 eV, and their lifetimes, which would smooth peaks and dips, are left out.", "A reflectance is a flat surface's at normal incidence, and the colour is that of its mirror reflection in daylight. They and ε are means over polarisations. The film is free-standing and has that mean ε, and the sunlight is AM1.5G. The sphere is far smaller than the wavelength, and a value for a range is a mean over photon energy.", "The lowest plasmon is taken as the first energy at which ε₁ rises through zero with an ε₂ under 2, or under 5 if that zero is sharp. The strongest peak of energy loss can lie far higher. Over 8 eV ε₁ often grazes zero, so the plasmon can be many eV wide, and another zero could have counted. Its energy hasn't been tested against measurement."], "structure": {"cell": {"a": 9.301, "c": 5.653}, "sites": [["Ir", "2b", 0, 0, 0], ["Ir", "12i", 0.1242, 0.3552, 0.0009], ["Sn", "2c", "1/3", "2/3", 0.25], ["Sn", "6h", 0.5017, 0.0916, 0.25], ["B", "6h", 0.0371, 0.8268, 0.25]], "relaxed_in": "r²SCAN", "starting_structure": "a measured one from the Crystallography Open Database"}, "values": {"unscreened_plasma_energy_of_free_electrons_eV": 2.45, "least_unscreened_plasma_energy_over_polarisations_eV": 2.19, "polarisation_of_plasmon_and_onset": "along c", "lowest_plasmon_eV": 22.12, "interband_onset_eV": null, "reflectance_percent": {"450 nm": 43, "550 nm": 47, "633 nm": 48, "650 nm": 50}, "permittivity_at_633_nm": {"ε1": 5.5, "ε2": 14}, "interband_ε2": {"0.5 eV": 57, "0.75 eV": 48, "1 eV": 33, "1.25 eV": 28, "1.5 eV": 22, "2 eV": 14, "3 eV": 13, "5 eV": 13}, "colour_CIELAB": {"L*": 74, "a*": 0, "b*": 4, "C*": 4}, "sunlight_absorbed_by_an_opaque_piece_percent": 48, "daylight_through_a_10_nm_film_percent": 29, "width_of_hyperbolic_range_eV": 0.0, "absorption_of_a_small_sphere_in_water_um2_per_um3": {"400 to 700 nm": 13, "700 to 1350 nm": 4.6}, "mean_interband_ε2_from_800_to_2500_nm": 36}, "ground_state": {"method": "r²SCAN", "program": "dft", "energy_above_hull_meV_per_atom": 0, "magnetic_order": "none"}, "notes_on_the_results": {"notes": ["The free electrons' plasma energy is 2.45 eV (2.2 across c and 2.9 along c). The plasmon is given for light polarised along c, where the crystal conducts best. That polarisation's ε₁ first rises through zero at 0.76 eV, but with an ε₂ of 14 that is too damped to count as a plasmon. The lowest zero that is sharp, or has little loss, is the plasmon at 22.12 eV.", "Up to 8 eV, the mean ε₂ of the transitions between bands has a local peak of 15 at 3.8 eV. For light polarised along c, the ε₂ of the transitions between bands is already over 1 at 0.3 eV, the lowest energy that is looked at, so no onset is given. A clear window, in which it stays under 1 just above the plasmon, is looked for only where the plasmon lies under 5 eV.", "At 633 nm, by axis, ε is −1.2 + 16i across c and 19 + 9.4i along c. Depending on the polarisation, it reflects 52% across c and 42% along c, a contrast of 9 points by the unrounded values.", "The absorption of a small sphere of it in water has no strong, clear peak between 0.5 and 5 eV, but rises to 37 μm² per μm³ by 5 eV. The sphere's plasmon needs ε₁ near −3.5 and a small ε₂.", "From 0.82 eV to 2.00 eV, ε₁ is negative for one polarisation and positive for another, and that is the widest of several such stretches. But to count as hyperbolic it has to be larger in size than ε₂ in both, and no such range is 0.05 eV wide. Within that stretch it comes nearest at 1.80 eV, where ε is −4.3 + 20i across c and 16 + 6.7i along c."]}, "run_times": {"this_property": ["r²SCAN single point with independent-particle optics (28 atoms, 200 k-points, 198 empty bands): 3.2 h on 16 vCPUs (AMD EPYC)."]}}